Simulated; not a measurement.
{"material": "monolayer Sb₂Te₃ on TiN(100)", "family": "contacts to monolayer semiconductors", "design": {"channel": "Sb2Te3", "contact": "TiN", "face": null}, "system": "monolayer Sb₂Te₃ on TiN(100)", "channel": "Sb₂Te₃", "contact": "TiN", "contact_structure": "rock salt", "contact_face": "(100)", "method": "One unstrained sheet on a slab of the contact, relaxed in r²SCAN+rVV10 by our DFT code, with 0.1 eV of Gaussian smearing, from a structure that the learned potential PET-MAD had chosen and relaxed. The free sheet's HSE06 band edges, with spin–orbit shifts from r²SCAN in VASP, are placed by the electrostatic potential at the sheet's innermost atoms. The values are the cells' weighted mean.", "check_against_measurements": {"summary": "Against published spectra of 18 monolayers on clean conductors (such as those of Bruix et al.), hole barriers were 0.20 eV off (root mean square, and 0.64 at worst), and the change from one channel to another 0.13 eV off, while three monolayer transistors' electron barriers (Xing et al. and Liu et al.) were 0.16 to 0.63 eV under the calculated ones. The change from one contact to another is much less sure: in those spectra it was 0.23 eV off, no better than predicting no change (0.20), and in devices, mostly of thicker flakes that were calculated as one sheet, it was 0.34 eV off against 0.42, a gain that rests on one laboratory's series, with only 5 of 14 large calculated changes measured at half their size or more. One more measured contact gave no result, as its relaxation didn't settle. A later comparison, with one spectrum each of MoSSe, WSSe, PtTe₂, phosphorene, arsenene and PbI₂ (such as that of Sakano et al.), was worse: their hole barriers were 0.38 eV off (0.73 for phosphorene), and a change of channel 0.41 eV, against 0.73 for predicting none. Beyond those, only the dichalcogenides of Mo and W, PtSe₂, InSe and GaSe were compared. The other properties, the metallic compounds and most of the other contacts weren't.", "properties": {"electron barrier": {"bar": "missed, with an error of 0.23 eV in a change of contact in spectra, against 0.20 for predicting no change, though it met the bar in devices and, over all the spectra, for a change of channel", "least_change_taken_as_resolved": "0.45 eV"}, "hole barrier": {"bar": "missed, with an error of 0.23 eV in a change of contact in spectra, against 0.20 for predicting no change, though it met the bar in devices and, over all the spectra, for a change of channel", "least_change_taken_as_resolved": "0.45 eV"}}, "failed": {"a barrier's change between two contacts, against spectra": "an error in a change of 0.23 eV, against a bar of 0.40 and 0.20 for predicting no change, though it beat that against devices"}}, "limits": "This is an ideal, clean and static contact to an undoped sheet, unlike a metal that is evaporated straight onto one. The free sheet's edges are moved rigidly, which leaves out the contact's screening of the gap and the mixing of their states. Barriers read from transistors can be far lower. Only pure Fe, Co and Ni have spin, and no charge density wave is looked for. The sheet can shift one thin slab's work function by up to about 0.3 eV.", "caution": "Some of these results are doubtful; see the notes after them.", "definitions": "The electron barrier is the sheet's conduction edge less the Fermi level, and the hole barrier the Fermi level less its valence edge. The spacing is between the two facing planes of atoms. The work of separation parts the two without letting either relax.", "free_sheet": {"structure": "quintuple layer", "lattice_A": [4.263, 4.263], "ionisation_energy_eV": 5.16, "electron_affinity_eV": 4.426}, "values": {"electron_barrier_eV": -0.445, "hole_barrier_eV": 1.179, "work_function_of_slab_underside_eV": 2.823, "vacuum_level_change_on_adding_sheet_eV": 1.233, "rigid_work_of_separation_J_per_m2": 0.705, "spacing_between_outer_planes_A": 3.065}, "cells": [{"contact_thickness": "5 planes", "contact_strains": [0.0091, -0.029], "area_A2": 78.7, "weight": 0.5, "values": {"electron_barrier_eV": -0.448, "hole_barrier_eV": 1.182, "work_function_of_slab_underside_eV": 2.807, "vacuum_level_change_on_adding_sheet_eV": 1.249, "rigid_work_of_separation_J_per_m2": 0.714, "spacing_between_outer_planes_A": 3.051}, "largest_force_eV_per_A": 0.039, "structure_from_learned_potential": {"cell_A": [[4.263, 0.0, 0.0], [-2.132, 18.461, 0.0], [0.0, 0.0, 33.132]], "symbols": ["Sb", "Sb", "Te", "Te", "Te", "Sb", "Sb", "Te", "Te", "Te", "Sb", "Sb", "Te", "Te", "Te", "Sb", "Sb", "Te", "Te", "Te", "Sb", "Sb", "Te", "Te", "Te", "Ti", "Ti", "Ti", "Ti", "Ti", "Ti", "Ti", "Ti", "Ti", "N", "N", "N", "N", "N", "N", "N", "N", "N", "Ti", "Ti", "Ti", "Ti", "Ti", "Ti", "Ti", "Ti", "Ti", "N", "N", "N", "N", "N", "N", "N", "N", "N", "Ti", "Ti", "Ti", "Ti", "Ti", "Ti", "Ti", "Ti", "Ti", "N", "N", "N", "N", "N", "N", "N", "N", "N", "Ti", "Ti", "Ti", "Ti", "Ti", "Ti", "Ti", "Ti", "Ti", "N", "N", "N", "N", "N", "N", "N", "N", "N", "Ti", "Ti", "Ti", "Ti", "Ti", "Ti", "Ti", "Ti", "Ti", "N", "N", "N", "N", "N", "N", "N", "N", "N"], "positions_A": [[2.131, 18.042, 20.398], [2.125, 20.503, 24.398], [4.259, 19.274, 22.336], [2.123, 18.021, 26.132], [2.125, 20.526, 18.754], [4.264, 21.722, 20.49], [4.258, 24.202, 24.425], [6.388, 22.95, 22.435], [4.257, 21.756, 26.091], [4.261, 24.195, 18.622], [2.13, 25.395, 20.353], [2.124, 27.885, 24.371], [4.258, 26.682, 22.283], [2.123, 25.456, 26.113], [2.128, 27.739, 18.632], [4.261, 29.067, 20.374], [4.255, 31.569, 24.333], [6.388, 30.32, 22.261], [4.255, 29.117, 26.061], [4.261, 31.723, 18.642], [2.132, 32.862, 20.381], [2.124, 35.261, 24.422], [4.258, 34.054, 22.382], [2.122, 32.77, 26.046], [2.131, 35.273, 18.63], [2.132, 2.049, 15.489], [0.001, -0.003, 15.493], [2.132, 6.15, 15.576], [0.0, 4.103, 15.498], [2.132, 10.25, 15.487], [0.0, 8.211, 15.535], [2.132, 14.349, 15.544], [-0.0, 12.31, 15.492], [0.001, 16.412, 15.569], [0.001, 18.474, 15.62], [2.134, 16.407, 15.637], [2.133, 4.09, 15.617], [0.002, 2.052, 15.572], [2.134, 8.207, 15.636], [0.002, 6.158, 15.634], [2.133, 12.292, 15.584], [0.001, 10.273, 15.587], [0.002, 14.358, 15.636], [0.0, 2.051, 13.466], [2.132, 0.0, 13.466], [0.0, 6.154, 13.466], [2.132, 4.102, 13.466], [0.0, 10.256, 13.466], [2.132, 8.205, 13.466], [0.0, 14.358, 13.466], [2.132, 12.307, 13.466], [2.132, 16.41, 13.466], [0.0, 0.0, 13.476], [0.0, 16.41, 13.476], [0.0, 4.102, 13.476], [2.132, 2.051, 13.476], [0.0, 8.205, 13.476], [2.132, 6.154, 13.476], [0.0, 12.307, 13.476], [2.132, 10.256, 13.476], [2.132, 14.358, 13.476], [2.132, 2.051, 11.341], [0.0, 0.0, 11.341], [2.132, 6.154, 11.341], [0.0, 4.102, 11.341], [2.132, 10.256, 11.341], [0.0, 8.205, 11.341], [2.132, 14.358, 11.341], [0.0, 12.307, 11.341], [0.0, 16.41, 11.341], [2.132, 0.0, 11.334], [2.132, 16.41, 11.334], [2.132, 4.102, 11.334], [0.0, 2.051, 11.334], [2.132, 8.205, 11.334], [0.0, 6.154, 11.334], [2.132, 12.307, 11.334], [0.0, 10.256, 11.334], [0.0, 14.358, 11.334], [0.0, 2.051, 9.212], [0.0, 18.461, 9.212], [0.0, 6.154, 9.212], [2.132, 4.102, 9.212], [0.0, 10.256, 9.212], [2.132, 8.205, 9.212], [0.0, 14.358, 9.212], [2.132, 12.307, 9.212], [2.132, 16.41, 9.212], [-2.132, 18.461, 9.207], [0.0, 16.41, 9.207], [0.0, 4.102, 9.207], [2.132, 2.051, 9.207], [0.0, 8.205, 9.207], [2.132, 6.154, 9.207], [0.0, 12.307, 9.207], [2.132, 10.256, 9.207], [2.132, 14.358, 9.207], [2.132, 2.051, 7.2], [0.0, 0.0, 7.2], [2.132, 6.154, 7.2], [0.0, 4.102, 7.2], [2.132, 10.256, 7.2], [0.0, 8.205, 7.2], [2.132, 14.358, 7.2], [0.0, 12.307, 7.2], [0.0, 16.41, 7.2], [2.132, 0.0, 7.0], [2.132, 16.41, 7.0], [2.132, 4.102, 7.0], [0.0, 2.051, 7.0], [2.132, 8.205, 7.0], [0.0, 6.154, 7.0], [2.132, 12.307, 7.0], [0.0, 10.256, 7.0], [0.0, 14.358, 7.0]]}, "structure_after_dft": {"cell_A": [[4.263, 0.0, 0.0], [-2.132, 18.461, 0.0], [0.0, 0.0, 33.132]], "symbols": ["Sb", "Sb", "Te", "Te", "Te", "Sb", "Sb", "Te", "Te", "Te", "Sb", "Sb", "Te", "Te", "Te", "Sb", "Sb", "Te", "Te", "Te", "Sb", "Sb", "Te", "Te", "Te", "Ti", "Ti", "Ti", "Ti", "Ti", "Ti", "Ti", "Ti", "Ti", "N", "N", "N", "N", "N", "N", "N", "N", "N", "Ti", "Ti", "Ti", "Ti", "Ti", "Ti", "Ti", "Ti", "Ti", "N", "N", "N", "N", "N", "N", "N", "N", "N", "Ti", "Ti", "Ti", "Ti", "Ti", "Ti", "Ti", "Ti", "Ti", "N", "N", "N", "N", "N", "N", "N", "N", "N", "Ti", "Ti", "Ti", "Ti", "Ti", "Ti", "Ti", "Ti", "Ti", "N", "N", "N", "N", "N", "N", "N", "N", "N", "Ti", "Ti", "Ti", "Ti", "Ti", "Ti", "Ti", "Ti", "Ti", "N", "N", "N", "N", "N", "N", "N", "N", "N"], "positions_A": [[2.124, 18.042, 20.356], [2.126, 20.518, 24.315], [4.257, 19.262, 22.287], [2.127, 18.024, 25.993], [2.125, 20.524, 18.682], [4.257, 21.696, 20.442], [4.258, 24.21, 24.308], [6.388, 22.961, 22.349], [4.257, 21.733, 25.984], [4.258, 24.202, 18.609], [2.125, 25.412, 20.297], [2.127, 27.898, 24.29], [4.258, 26.666, 22.253], [2.125, 25.443, 25.978], [2.127, 27.795, 18.61], [4.257, 29.058, 20.371], [4.259, 31.582, 24.26], [6.39, 30.328, 22.236], [4.258, 29.103, 25.966], [4.258, 31.721, 18.58], [2.126, 32.839, 20.319], [2.127, 35.263, 24.31], [4.258, 34.048, 22.324], [2.126, 32.772, 25.946], [2.126, 35.27, 18.624], [2.132, 2.052, 15.507], [0.0, 0.0, 15.508], [2.132, 6.15, 15.565], [0.0, 4.103, 15.509], [2.132, 10.251, 15.502], [0.0, 8.212, 15.543], [2.132, 14.35, 15.555], [0.0, 12.313, 15.502], [-0.0, 16.413, 15.56], [0.0, 18.475, 15.624], [2.131, 16.412, 15.629], [2.132, 4.088, 15.62], [0.0, 2.051, 15.575], [2.132, 8.21, 15.63], [-0.0, 6.154, 15.628], [2.132, 12.289, 15.586], [0.0, 10.272, 15.593], [-0.0, 14.354, 15.63], [0.0, 2.051, 13.482], [2.132, 0.0, 13.482], [0.0, 6.154, 13.482], [2.132, 4.102, 13.482], [0.0, 10.256, 13.482], [2.132, 8.205, 13.482], [0.0, 14.358, 13.482], [2.132, 12.307, 13.482], [2.132, 16.41, 13.482], [0.0, 0.0, 13.488], [0.0, 16.41, 13.488], [0.0, 4.102, 13.488], [2.132, 2.051, 13.488], [0.0, 8.205, 13.488], [2.132, 6.154, 13.488], [0.0, 12.307, 13.488], [2.132, 10.256, 13.488], [2.132, 14.358, 13.488], [2.132, 2.051, 11.352], [0.0, 0.0, 11.352], [2.132, 6.154, 11.352], [0.0, 4.102, 11.352], [2.132, 10.256, 11.352], [0.0, 8.205, 11.352], [2.132, 14.358, 11.352], [0.0, 12.307, 11.352], [0.0, 16.41, 11.352], [2.132, 0.0, 11.361], [2.132, 16.41, 11.361], [2.132, 4.102, 11.361], [0.0, 2.051, 11.361], [2.132, 8.205, 11.361], [0.0, 6.154, 11.361], [2.132, 12.307, 11.361], [0.0, 10.256, 11.361], [0.0, 14.358, 11.361], [0.0, 2.051, 9.245], [0.0, 18.461, 9.245], [0.0, 6.154, 9.245], [2.132, 4.102, 9.245], [0.0, 10.256, 9.245], [2.132, 8.205, 9.245], [0.0, 14.358, 9.245], [2.132, 12.307, 9.245], [2.132, 16.41, 9.245], [-2.132, 18.461, 9.239], [0.0, 16.41, 9.239], [0.0, 4.102, 9.239], [2.132, 2.051, 9.239], [0.0, 8.205, 9.239], [2.132, 6.154, 9.239], [0.0, 12.307, 9.239], [2.132, 10.256, 9.239], [2.132, 14.358, 9.239], [2.132, 2.051, 7.233], [0.0, 0.0, 7.233], [2.132, 6.154, 7.233], [0.0, 4.102, 7.233], [2.132, 10.256, 7.233], [0.0, 8.205, 7.233], [2.132, 14.358, 7.233], [0.0, 12.307, 7.233], [0.0, 16.41, 7.233], [2.132, 0.0, 7.057], [2.132, 16.41, 7.057], [2.132, 4.102, 7.057], [0.0, 2.051, 7.057], [2.132, 8.205, 7.057], [0.0, 6.154, 7.057], [2.132, 12.307, 7.057], [0.0, 10.256, 7.057], [0.0, 14.358, 7.057]]}}, {"contact_thickness": "6 planes", "contact_strains": [0.0091, -0.029], "area_A2": 78.7, "weight": 0.5, "values": {"electron_barrier_eV": -0.441, "hole_barrier_eV": 1.175, "work_function_of_slab_underside_eV": 2.838, "vacuum_level_change_on_adding_sheet_eV": 1.217, "rigid_work_of_separation_J_per_m2": 0.696, "spacing_between_outer_planes_A": 3.08}, "largest_force_eV_per_A": 0.022, "structure_from_learned_potential": {"cell_A": [[4.263, 0.0, 0.0], [-2.132, 18.461, 0.0], [0.0, 0.0, 35.277]], "symbols": ["Sb", "Sb", "Te", "Te", "Te", "Sb", "Sb", "Te", "Te", "Te", "Sb", "Sb", "Te", "Te", "Te", "Sb", "Sb", "Te", "Te", "Te", "Sb", "Sb", "Te", "Te", "Te", "Ti", "Ti", "Ti", "Ti", "Ti", "Ti", "Ti", "Ti", "Ti", "N", "N", "N", "N", "N", "N", "N", "N", "N", "Ti", "Ti", "Ti", "Ti", "Ti", "Ti", "Ti", "Ti", "Ti", "N", "N", "N", "N", "N", "N", "N", "N", "N", "Ti", "Ti", "Ti", "Ti", "Ti", "Ti", "Ti", "Ti", "Ti", "N", "N", "N", "N", "N", "N", "N", "N", "N", "Ti", "Ti", "Ti", "Ti", "Ti", "Ti", "Ti", "Ti", "Ti", "N", "N", "N", "N", "N", "N", "N", "N", "N", "Ti", "Ti", "Ti", "Ti", "Ti", "Ti", "Ti", "Ti", "Ti", "N", "N", "N", "N", "N", "N", "N", "N", "N", "Ti", "Ti", "Ti", "Ti", "Ti", "Ti", "Ti", "Ti", "Ti", "N", "N", "N", "N", "N", "N", "N", "N", "N"], "positions_A": [[2.133, 18.042, 22.547], [2.127, 20.506, 26.547], [4.26, 19.276, 24.484], [2.125, 18.022, 28.277], [2.127, 20.525, 20.898], [4.266, 21.723, 22.633], [4.26, 24.201, 26.57], [6.39, 22.95, 24.579], [4.259, 21.758, 28.241], [4.262, 24.198, 20.766], [2.132, 25.398, 22.498], [2.125, 27.886, 26.516], [4.26, 26.681, 24.433], [2.124, 25.456, 28.257], [2.13, 27.745, 20.781], [4.263, 29.068, 22.524], [4.257, 31.569, 26.481], [6.389, 30.322, 24.414], [4.257, 29.118, 28.207], [4.262, 31.718, 20.791], [2.134, 32.862, 22.526], [2.126, 35.261, 26.567], [4.26, 34.054, 24.528], [2.124, 32.771, 28.193], [2.132, 35.272, 20.777], [2.132, 2.049, 17.63], [0.001, -0.002, 17.634], [2.133, 6.15, 17.714], [0.0, 4.102, 17.639], [2.132, 10.251, 17.628], [0.001, 8.212, 17.674], [2.132, 14.349, 17.682], [-0.0, 12.309, 17.632], [0.001, 16.413, 17.708], [0.002, 18.473, 17.763], [2.134, 16.407, 17.78], [2.133, 4.09, 17.761], [0.002, 2.052, 17.714], [2.134, 8.207, 17.779], [0.002, 6.158, 17.778], [2.133, 12.292, 17.728], [0.001, 10.272, 17.73], [0.002, 14.358, 17.78], [0.0, 2.051, 15.597], [2.132, 0.0, 15.597], [0.0, 6.154, 15.597], [2.132, 4.102, 15.597], [0.0, 10.256, 15.597], [2.132, 8.205, 15.597], [0.0, 14.358, 15.597], [2.132, 12.307, 15.597], [2.132, 16.41, 15.597], [0.0, 0.0, 15.628], [0.0, 16.41, 15.628], [0.0, 4.102, 15.628], [2.132, 2.051, 15.628], [0.0, 8.205, 15.628], [2.132, 6.154, 15.628], [0.0, 12.307, 15.628], [2.132, 10.256, 15.628], [2.132, 14.358, 15.628], [2.132, 2.051, 13.52], [0.0, 0.0, 13.52], [2.132, 6.154, 13.52], [0.0, 4.102, 13.52], [2.132, 10.256, 13.52], [0.0, 8.205, 13.52], [2.132, 14.358, 13.52], [0.0, 12.307, 13.52], [0.0, 16.41, 13.52], [2.132, 0.0, 13.447], [2.132, 16.41, 13.447], [2.132, 4.102, 13.447], [0.0, 2.051, 13.447], [2.132, 8.205, 13.447], [0.0, 6.154, 13.447], [2.132, 12.307, 13.447], [0.0, 10.256, 13.447], [0.0, 14.358, 13.447], [0.0, 2.051, 11.304], [0.0, 18.461, 11.304], [0.0, 6.154, 11.304], [2.132, 4.102, 11.304], [0.0, 10.256, 11.304], [2.132, 8.205, 11.304], [0.0, 14.358, 11.304], [2.132, 12.307, 11.304], [2.132, 16.41, 11.304], [-2.132, 18.461, 11.364], [0.0, 16.41, 11.364], [0.0, 4.102, 11.364], [2.132, 2.051, 11.364], [0.0, 8.205, 11.364], [2.132, 6.154, 11.364], [0.0, 12.307, 11.364], [2.132, 10.256, 11.364], [2.132, 14.358, 11.364], [2.132, 2.051, 9.221], [0.0, 0.0, 9.221], [2.132, 6.154, 9.221], [0.0, 4.102, 9.221], [2.132, 10.256, 9.221], [0.0, 8.205, 9.221], [2.132, 14.358, 9.221], [0.0, 12.307, 9.221], [0.0, 16.41, 9.221], [2.132, 0.0, 9.197], [2.132, 16.41, 9.197], [2.132, 4.102, 9.197], [0.0, 2.051, 9.197], [2.132, 8.205, 9.197], [0.0, 6.154, 9.197], [2.132, 12.307, 9.197], [0.0, 10.256, 9.197], [0.0, 14.358, 9.197], [0.0, 2.051, 7.2], [2.132, 0.0, 7.2], [0.0, 6.154, 7.2], [2.132, 4.102, 7.2], [0.0, 10.256, 7.2], [2.132, 8.205, 7.2], [0.0, 14.358, 7.2], [2.132, 12.307, 7.2], [2.132, 16.41, 7.2], [0.0, 0.0, 7.0], [0.0, 16.41, 7.0], [0.0, 4.102, 7.0], [2.132, 2.051, 7.0], [0.0, 8.205, 7.0], [2.132, 6.154, 7.0], [0.0, 12.307, 7.0], [2.132, 10.256, 7.0], [2.132, 14.358, 7.0]]}, "structure_after_dft": {"cell_A": [[4.263, 0.0, 0.0], [-2.132, 18.461, 0.0], [0.0, 0.0, 35.277]], "symbols": ["Sb", "Sb", "Te", "Te", "Te", "Sb", "Sb", "Te", "Te", "Te", "Sb", "Sb", "Te", "Te", "Te", "Sb", "Sb", "Te", "Te", "Te", "Sb", "Sb", "Te", "Te", "Te", "Ti", "Ti", "Ti", "Ti", "Ti", "Ti", "Ti", "Ti", "Ti", "N", "N", "N", "N", "N", "N", "N", "N", "N", "Ti", "Ti", "Ti", "Ti", "Ti", "Ti", "Ti", "Ti", "Ti", "N", "N", "N", "N", "N", "N", "N", "N", "N", "Ti", "Ti", "Ti", "Ti", "Ti", "Ti", "Ti", "Ti", "Ti", "N", "N", "N", "N", "N", "N", "N", "N", "N", "Ti", "Ti", "Ti", "Ti", "Ti", "Ti", "Ti", "Ti", "Ti", "N", "N", "N", "N", "N", "N", "N", "N", "N", "Ti", "Ti", "Ti", "Ti", "Ti", "Ti", "Ti", "Ti", "Ti", "N", "N", "N", "N", "N", "N", "N", "N", "N", "Ti", "Ti", "Ti", "Ti", "Ti", "Ti", "Ti", "Ti", "Ti", "N", "N", "N", "N", "N", "N", "N", "N", "N"], "positions_A": [[2.126, 18.042, 22.494], [2.128, 20.523, 26.463], [4.258, 19.264, 24.418], [2.128, 18.021, 28.136], [2.126, 20.529, 20.813], [4.258, 21.695, 22.573], [4.26, 24.216, 26.444], [6.389, 22.96, 24.484], [4.258, 21.729, 28.13], [4.259, 24.204, 20.734], [2.126, 25.41, 22.428], [2.127, 27.901, 26.422], [4.259, 26.659, 24.394], [2.126, 25.447, 28.114], [2.127, 27.806, 20.75], [4.259, 29.062, 22.51], [4.259, 31.586, 26.399], [6.39, 30.334, 24.382], [4.259, 29.103, 28.099], [4.26, 31.714, 20.707], [2.127, 32.837, 22.444], [2.128, 35.261, 26.454], [4.26, 34.048, 24.45], [2.126, 32.774, 28.09], [2.128, 35.271, 20.754], [2.132, 2.052, 17.605], [0.0, 0.003, 17.606], [2.131, 6.149, 17.662], [-0.0, 4.101, 17.607], [2.132, 10.254, 17.601], [0.0, 8.212, 17.635], [2.131, 14.349, 17.647], [-0.0, 12.311, 17.601], [0.0, 16.412, 17.658], [0.0, 18.474, 17.73], [2.132, 16.411, 17.733], [2.132, 4.089, 17.727], [0.0, 2.05, 17.682], [2.132, 8.209, 17.735], [-0.0, 6.155, 17.732], [2.132, 12.289, 17.693], [0.0, 10.272, 17.7], [-0.0, 14.356, 17.734], [0.0, 2.051, 15.574], [2.132, 0.0, 15.574], [0.0, 6.154, 15.574], [2.132, 4.102, 15.574], [0.0, 10.256, 15.574], [2.132, 8.205, 15.574], [0.0, 14.358, 15.574], [2.132, 12.307, 15.574], [2.132, 16.41, 15.574], [0.0, 0.0, 15.614], [0.0, 16.41, 15.614], [0.0, 4.102, 15.614], [2.132, 2.051, 15.614], [0.0, 8.205, 15.614], [2.132, 6.154, 15.614], [0.0, 12.307, 15.614], [2.132, 10.256, 15.614], [2.132, 14.358, 15.614], [2.132, 2.051, 13.5], [0.0, 0.0, 13.5], [2.132, 6.154, 13.5], [0.0, 4.102, 13.5], [2.132, 10.256, 13.5], [0.0, 8.205, 13.5], [2.132, 14.358, 13.5], [0.0, 12.307, 13.5], [0.0, 16.41, 13.5], [2.132, 0.0, 13.448], [2.132, 16.41, 13.448], [2.132, 4.102, 13.448], [0.0, 2.051, 13.448], [2.132, 8.205, 13.448], [0.0, 6.154, 13.448], [2.132, 12.307, 13.448], [0.0, 10.256, 13.448], [0.0, 14.358, 13.448], [0.0, 2.051, 11.321], [0.0, 18.461, 11.321], [0.0, 6.154, 11.321], [2.132, 4.102, 11.321], [0.0, 10.256, 11.321], [2.132, 8.205, 11.321], [0.0, 14.358, 11.321], [2.132, 12.307, 11.321], [2.132, 16.41, 11.321], [-2.132, 18.461, 11.378], [0.0, 16.41, 11.378], [0.0, 4.102, 11.378], [2.132, 2.051, 11.378], [0.0, 8.205, 11.378], [2.132, 6.154, 11.378], [0.0, 12.307, 11.378], [2.132, 10.256, 11.378], [2.132, 14.358, 11.378], [2.132, 2.051, 9.263], [0.0, 0.0, 9.263], [2.132, 6.154, 9.263], [0.0, 4.102, 9.263], [2.132, 10.256, 9.263], [0.0, 8.205, 9.263], [2.132, 14.358, 9.263], [0.0, 12.307, 9.263], [0.0, 16.41, 9.263], [2.132, 0.0, 9.217], [2.132, 16.41, 9.217], [2.132, 4.102, 9.217], [0.0, 2.051, 9.217], [2.132, 8.205, 9.217], [0.0, 6.154, 9.217], [2.132, 12.307, 9.217], [0.0, 10.256, 9.217], [0.0, 14.358, 9.217], [0.0, 2.051, 7.237], [2.132, 0.0, 7.237], [0.0, 6.154, 7.237], [2.132, 4.102, 7.237], [0.0, 10.256, 7.237], [2.132, 8.205, 7.237], [0.0, 14.358, 7.237], [2.132, 12.307, 7.237], [2.132, 16.41, 7.237], [0.0, 0.0, 7.056], [0.0, 16.41, 7.056], [0.0, 4.102, 7.056], [2.132, 2.051, 7.056], [0.0, 8.205, 7.056], [2.132, 6.154, 7.056], [0.0, 12.307, 7.056], [2.132, 10.256, 7.056], [2.132, 14.358, 7.056]]}}], "notes_on_the_results": {"notes": ["in the slab's own method the sheet's conduction edge lies at −0.21 eV from the Fermi level, so with 0.1 eV of smearing electrons enter that band and hold the Fermi level there; the electron barrier uses HSE06's edge with its spin–orbit shift, which lies at −0.23 eV from that one", "a negative electron barrier means that there is none, and its size is overstated, by up to 0.23 eV, since in the slab's own method, which has no spin–orbit coupling, that band begins to fill so much later", "some of the sheet's atoms lie about a bond's length from the contact's, so mixed states may lie in its gap"]}, "run_times": ["starting structure from the learned potential PET-MAD, 2 runs (115 to 133 atoms): 58 to 66 s each on 16 vCPUs (AMD EPYC).", "r²SCAN+rVV10 relaxation in our DFT code, 2 runs (115 to 133 atoms): 227 to 629 s each on 60 vCPUs (AMD EPYC).", "r²SCAN+rVV10 single point in our DFT code, 2 runs (115 to 133 atoms): 145 to 329 s each on 60 vCPUs (AMD EPYC).", "r²SCAN+rVV10 single points on the whole and its two parts in our DFT code, 2 runs (115 to 133 atoms): 285 to 386 s each on 60 vCPUs (AMD EPYC)."]}